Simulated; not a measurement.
{"property": "formation energy and charge levels of a defect in a 2D semiconductor or insulator", "host": "monolayer HfS₂ (1T)", "formula": "HfS2", "defect": "an adatom of Fe", "symbol": "Fe_ad", "series": ["Adatoms on monolayer HfS₂, with what is put in changing", "Monolayers with Fe as an adatom, with the host changing"], "method": "Plane-wave PAW DFT in our DFT code, on a free-standing monolayer that repeats only in its plane, with no symmetry and no vibrations. r²SCAN+rVV10 made 108 rough relaxations in a cell of 36 sites at one k-point, from different sites, remade bonds, random moves and net spins, and from the lowest neutral shapes among 120 relaxations in a learned potential. The search had no starts from the learned potential PET-MAD. In 3,051 other cases its starts gave a neutral form over 0.1 eV (4% of a typical gap) below the other first starts' in 1.0%, and such a form of another defect in 2.4%. That test covered only neutral states. r²SCAN+rVV10 relaxed the lowest few at each charge in the main cell of 108 sites at Γ, and HSE06, which has no dispersion here, relaxed the lowest few of those, and each charge's shape at the next. r²SCAN+rVV10 also tried HSE06's lowest. rev-vdW-DF2 relaxed only r²SCAN+rVV10's lowest, or failing that HSE06's. Each of these three functionals has its own lattice, which is held. Forces were brought under 0.025 eV/Å. The charges from −2 to +2 were tried. The screened hybrid is a single point on HSE06's structure. It is r²SCAN with a share of exact exchange that follows the sheet's calculated screening, from 10% at short range to 100% at long range. Spin–orbit coupling is only in the values that name it, which are single points with any moment along the normal. Each listed charge's lowest state in the main cell was tested by our DFT code's search for lower electronic states. A charged cell is corrected to a lone defect by our own form of the dielectric-slab correction (after Komsa and others, Phys. Rev. X 4, 031044), with r²SCAN+rVV10's static polarisabilities and the far atoms' potentials.", "lab_check_and_known_error": "This kind missed its lab check for levels, sites and ionisation energies, and passed it for the type of doping. The levels were measured by tunnelling in Mo and W dichalcogenides on substrates, while these sheets are free, and are themselves uncertain by 0.1 to 0.35 eV. With spin–orbit shifts added, HSE06's one-electron levels missed 21 measured depths by 0.30 eV on average (14% of the gap, against a mark of 10%), mostly by being shallower, and ordered 87% of clearly different pairs rightly. Its charge transition levels missed 12 by 0.29 eV (15%), the screened hybrid's by 0.27 (14%), and both ordered only 55% rightly. HSE06 had the measured type of doping in 24 of 26 cases, and the site, shape or spin in 10 of 14, some of them measured on thicker crystals, and two hosts' ionisation energies missed by 3% on average. Before doubtful measurements were set aside those were 25 of 29, 10 of 15 and, for three hosts, 6%. No formation energy was checked against a measurement. In r²SCAN+rVV10, and mostly in Mo and W dichalcogenides, a cell about twice as large moved formation energies and levels by 0.02 eV on average (under 1% of the mean energy or gap), though a shallow carrier's can move by 0.2. In that functional VASP repeated 49 formation energies to 0.02 eV on average (0.7% of their mean size), and 99 levels to under 0.01 eV (0.3% of the gap). In 59 cases from across this kind, a search with three times the starts found an HSE06 state that was over 0.1 eV lower (4% of a typical gap) at 10 of 195 charges, by up to 0.85 eV, though at none in a Mo or W dichalcogenide.", "definitions": "A defect counts as named while its guests stay near their sites and no other atom leaves its own by most of a bond. Other defects of the same atoms, such as swaps, weren't searched in full. Charge transition levels are thermodynamic, between the lowest shapes and spins found at each charge, and include the weakly screened energy of charging a sheet in vacuum. Of the band gaps, only the screened hybrid's and G₀W₀'s have that energy too, so a level just beyond another method's edge (a negative depth) can be inside a free sheet's gap. The screened hybrid's depths can be a few tenths of an eV too large, as its gap is mostly wider than G₀W₀'s and lacks spin–orbit coupling. A substrate or a dielectric would narrow the gap, and make donors and acceptors shallower. A carrier spreads over the cell if its mean weight on the outer half of the atoms is over 60% of that on all. A charge that is only such a carrier isn't counted, and a method that doesn't hold a charge has no value for its levels. A defect that is positive at mid-gap acts as a donor, and one that is negative as an acceptor, while a neutral one may still be a deep trap. There two charges are given where a level lies within 0.1 eV, and a neutral defect's spread carrier counts as given up. The screening length is 2π times the in-plane polarisability. One-electron levels are Kohn–Sham eigenvalues above that method's valence band, aligned by the far atoms with no charge correction. They're among the ten bands on either side of the last filled one, less those that spread over the cell. Without spin or spin–orbit coupling each holds two electrons. HSE06's solid reservoirs have r²SCAN+rVV10's cells, which are scaled to its own minimum unless they hold layers, chains or molecules. In a limit that is rich in one of the host's elements, the monolayer sets the other's, and no further compound is considered. A method in which the monolayer is unstable against its elements has no such limits. Heights count from the bent sheet, and nearest atoms are in Å from the defect's middle, with z along the normal. Moments are Hirshfeld's. A small v is a vacancy.", "notes": ["The functionals differ over magnetic metals, and HSE06 suits them least, so formation energies from metallic Fe are less sure, though the levels don't rest on that. In HSE06, r²SCAN+rVV10 and rev-vdW-DF2 that metal has 2.9, 2.6 and 2.1 μB, and a cohesion of 3.3, 4.9 and 5.0 eV an atom.", "Fe_ad(0) has opposed moments in HSE06, which favours them, so it may be a broken-symmetry stand-in for the true spin state. Its largest moment is 2.8 μB there, and 2.5 in r²SCAN+rVV10.", "At the charge -2, HSE06 didn't hold a further electron at the defect."], "host_values": {"lattice_constants_Å": {"HSE06": [3.649], "r²SCAN+rVV10": [3.633], "rev-vdW-DF2": [3.629]}, "bonds_in_HSE06_Å": {"Hf–S": [2.55]}, "band_gap_eV": {"HSE06": 2.18, "screened hybrid": 3.05, "r²SCAN+rVV10": 1.63, "rev-vdW-DF2": 1.22, "r²SCAN+rVV10 with spin–orbit coupling": 1.56, "G₀W₀ from r²SCAN, on HSE06's structure": 3.04}, "valence_band_from_the_vacuum_eV": {"HSE06": -7.06, "screened hybrid": -7.5, "r²SCAN+rVV10": -6.71, "rev-vdW-DF2": -6.52, "r²SCAN+rVV10 with spin–orbit coupling": -6.64}, "static_screening_length_in_r²SCAN+rVV10_Å": 101.8, "carriers_trapped_by_the_perfect_sheet": {"about": "In the same cells and methods, the sheet with no defect was searched for a pair of holes or of electrons that traps itself, from joined atoms and broken bonds, and in HSE06 for a single carrier, from a few distortions. A positive depth means that they are lower trapped than in the band, and a negative one that the state is metastable. No barrier to trapping was calculated, and none of this was checked against a measurement.", "states": [{"carriers": "two holes", "structure_in_HSE06": "Of the host's atoms, these have drawn together: S–S from 3.65 to 2.09 Å. Of the host's atoms, these have drawn apart: Hf–S from 2.55 to 3.66 Å (×2). The sheet bends by 0.2 Å across the cell.", "transition": "(+2/0)", "above_the_valence_band_eV": {"HSE06": -0.27, "screened hybrid": 0.06, "r²SCAN+rVV10": -0.7}}]}, "formation_energy_eV_per_formula_unit": {"HSE06": -5.32, "r²SCAN+rVV10": -5.21, "rev-vdW-DF2": -4.72}}, "formation_energy_when_neutral_eV": {"from bcc Fe": {"HSE06": 1.02, "r²SCAN+rVV10": 1.24, "rev-vdW-DF2": 1.1}}, "energy_released_as_the_free_neutral_atom_joins_the_sheet_eV": {"HSE06": 2.32, "r²SCAN+rVV10": 3.65, "rev-vdW-DF2": 3.93}, "charge_with_the_Fermi_level_at_mid_gap": {"HSE06": "+1", "screened hybrid": "+1", "r²SCAN+rVV10": "+1 or 0", "rev-vdW-DF2": "0"}, "charges_stable_within_the_gap": {"HSE06": [2, 1, 0], "screened hybrid": [2, 1, 0, -1]}, "charge_transition_levels": [{"transition": "(+2/+1)", "from_the_vacuum_eV": {"HSE06": -6.15, "screened hybrid": -6.33, "r²SCAN+rVV10": -6.44, "rev-vdW-DF2": -6.58, "r²SCAN+rVV10 with spin–orbit coupling": -6.44}, "above_the_valence_band_eV": {"HSE06": 0.91, "screened hybrid": 1.17, "r²SCAN+rVV10": 0.27, "rev-vdW-DF2": -0.06, "r²SCAN+rVV10 with spin–orbit coupling": 0.2}, "below_the_conduction_band_eV": {"HSE06": 1.28, "screened hybrid": 1.89, "r²SCAN+rVV10": 1.36, "rev-vdW-DF2": 1.28, "r²SCAN+rVV10 with spin–orbit coupling": 1.36}}, {"transition": "(+1/0)", "from_the_vacuum_eV": {"HSE06": -5.48, "screened hybrid": -5.62, "r²SCAN+rVV10": -5.81, "rev-vdW-DF2": -6.12, "r²SCAN+rVV10 with spin–orbit coupling": -5.8}, "above_the_valence_band_eV": {"HSE06": 1.58, "screened hybrid": 1.88, "r²SCAN+rVV10": 0.9, "rev-vdW-DF2": 0.4, "r²SCAN+rVV10 with spin–orbit coupling": 0.84}, "below_the_conduction_band_eV": {"HSE06": 0.6, "screened hybrid": 1.18, "r²SCAN+rVV10": 0.73, "rev-vdW-DF2": 0.82, "r²SCAN+rVV10 with spin–orbit coupling": 0.73}}, {"transition": "(0/-1)", "from_the_vacuum_eV": {"HSE06": -4.79, "screened hybrid": -4.77}, "above_the_valence_band_eV": {"HSE06": 2.27, "screened hybrid": 2.72}, "below_the_conduction_band_eV": {"HSE06": -0.09, "screened hybrid": 0.33}}], "agreement_of_the_methods": "HSE06, r²SCAN+rVV10 and rev-vdW-DF2 agree on the sign of the formation energy from the elements, and span 0.22 eV, or 18% of the largest. HSE06, screened hybrid, r²SCAN+rVV10 and rev-vdW-DF2 disagree on its charge at mid-gap, though a level lies close to there. From the vacuum, the 4 functionals' (+2/+1) levels span 0.43 eV, or 20% of HSE06's gap. From the vacuum, the 4 functionals' (+1/0) levels span 0.64 eV, or 29% of HSE06's gap. From the vacuum, the 2 functionals' (0/-1) levels span 0.02 eV, or 1% of HSE06's gap.", "states": [{"charge": 2, "method": "HSE06", "net_spin_μB": 4, "structure": "One Fe lies 0.95 Å beyond the sheet's outer plane of atoms, in line with a site of S on the sheet's far side along the normal, with 3 S at 2.28 Å and 3 Hf at 3.32 Å.", "largest_moments_μB": ["Fe 3.54", "S 0.10", "S 0.10", "S 0.10"], "Bader_charges_e": ["Fe +1.14"], "one_electron_levels_in_the_gap_eV": {"HSE06": ["2.02 (×2): down, empty, 43% on Hf, 39% on S, 17% on Fe"], "r²SCAN+rVV10 with spin–orbit coupling": ["0.02: filled", "1.10: empty", "1.14: empty"]}, "charge_correction_eV": 2.06, "nearest_atoms": ["Fe 0.00 0.00 2.29", "S 1.81 1.05 1.39", "S 0.00 -2.09 1.39", "S -1.82 1.05 1.39", "Hf 1.89 -1.09 -0.21", "Hf 0.00 2.18 -0.21", "Hf -1.89 -1.09 -0.21", "S 0.00 0.00 -1.53"], "next_states_found": [{"higher_by_eV": {"HSE06": 0.12}, "net_spin_μB": 4, "structure": "One Fe lies 1.05 Å beyond the sheet's outer plane of atoms, in line with a site of Hf along the normal, with 3 S at 2.30 Å and 1 Hf at 2.82 Å. The sheet bends by 0.2 Å across the cell."}]}, {"charge": 1, "method": "HSE06", "net_spin_μB": 3, "structure": "One Fe lies 0.54 Å beyond the sheet's outer plane of atoms, in line with a site of S on the sheet's far side along the normal, with 3 S at 2.27 Å and 3 Hf at 2.93 Å.", "largest_moments_μB": ["Fe 2.95"], "Bader_charges_e": ["Fe +0.74"], "one_electron_levels_in_the_gap_eV": {"HSE06": ["0.30 (×2): down, filled, 49% on Fe, 41% on S, 10% on Hf"], "r²SCAN+rVV10 with spin–orbit coupling": ["0.24 (×2): filled"]}, "charge_correction_eV": 0.54, "nearest_atoms": ["Fe 0.00 0.00 2.04", "S 1.92 1.11 1.54", "S -1.92 1.11 1.54", "S 0.00 -2.22 1.54", "Hf 1.89 -1.09 0.07", "Hf 0.00 2.18 0.07", "Hf -1.89 -1.09 0.07", "S 0.00 0.00 -1.24"], "next_states_found": [{"higher_by_eV": {"HSE06": 0.01}, "net_spin_μB": 3, "structure": "One Fe lies 0.78 Å beyond the sheet's outer plane of atoms, in line with a site of S on the sheet's far side along the normal, with 3 S at 2.26 (×2) and 2.32 Å and 3 Hf at 2.93 and 3.19 (×2) Å."}]}, {"charge": 0, "method": "HSE06", "net_spin_μB": 2, "structure": "One Fe lies 0.58 Å beyond the sheet's outer plane of atoms, in line with a site of S on the sheet's far side along the normal, with 3 S at 2.26 Å and 3 Hf at 2.86 Å.", "largest_moments_μB": ["Fe 2.82", "Hf -0.16", "Hf -0.16", "Hf -0.16", "S -0.06"], "Bader_charges_e": ["Fe +0.59"], "one_electron_levels_in_the_gap_eV": {"HSE06": ["0.48 (×2): down, filled, 49% on Fe, 35% on S, 16% on Hf", "1.14: down, filled, 37% on S, 35% on Hf, 28% on Fe"], "r²SCAN+rVV10 with spin–orbit coupling": ["0.56 (×2): filled", "0.58: filled"]}, "nearest_atoms": ["Fe 0.00 0.00 2.04", "S 1.91 1.10 1.54", "S 0.00 -2.21 1.54", "S -1.91 1.10 1.54", "Hf -1.78 -1.03 0.05", "Hf 1.78 -1.03 0.05", "Hf 0.00 2.06 0.05", "S 0.00 0.00 -1.47"], "next_states_found": [{"higher_by_eV": {"HSE06": 0.3}, "net_spin_μB": 4, "structure": "One Fe lies 0.47 Å beyond the sheet's outer plane of atoms, in line with a site of S on the sheet's far side along the normal, with 3 S at 2.27 Å and 3 Hf at 2.89 Å."}]}, {"charge": -1, "method": "HSE06", "net_spin_μB": 3, "structure": "One Fe lies 0.55 Å beyond the sheet's outer plane of atoms, in line with a site of S on the sheet's far side along the normal, with 3 S at 2.26 Å and 3 Hf at 2.83 Å.", "largest_moments_μB": ["Fe 2.84", "Hf -0.09", "Hf -0.09", "Hf -0.09"], "Bader_charges_e": ["Fe +0.53"], "one_electron_levels_in_the_gap_eV": {"HSE06": ["1.94: up, filled, 54% on Hf, 40% on S, 6% on Fe", "0.48 (×2): down, filled, 50% on Fe, 34% on S, 16% on Hf", "1.14: down, filled, 36% on Hf, 36% on S, 28% on Fe"]}, "charge_correction_eV": 0.4, "nearest_atoms": ["Fe 0.00 0.00 2.01", "S 1.92 1.11 1.55", "S 0.00 -2.21 1.55", "S -1.92 1.11 1.55", "Hf 0.00 2.03 0.04", "Hf 1.76 -1.01 0.04", "Hf -1.76 -1.01 0.04", "S 0.00 0.00 -1.52"]}], "lowest_neutral_shapes_of_the_search": [{"method": "r²SCAN+rVV10, roughly, in the small cell", "above_the_lowest_eV": 0.0, "net_spin_μB": 2, "structure": "One Fe lies 0.52 Å beyond the sheet's outer plane of atoms, in line with a site of S on the sheet's far side along the normal, with 3 S at 2.22 Å and 3 Hf at 2.83 Å."}, {"method": "r²SCAN+rVV10, roughly, in the small cell", "above_the_lowest_eV": 0.67, "net_spin_μB": 4, "structure": "One Fe lies 0.27 Å beyond the sheet's outer plane of atoms, in line with a site of S on the sheet's far side along the normal, with 3 S at 2.23 Å and 3 Hf at 2.78 Å."}, {"method": "r²SCAN+rVV10, roughly, in the small cell", "above_the_lowest_eV": 0.7, "net_spin_μB": 2, "structure": "One Fe lies 0.76 Å beyond the sheet's outer plane of atoms, in line with a site of Hf along the normal, with 3 S at 2.25 Å and 1 Hf at 2.41 Å."}], "run_times": ["r²SCAN+rVV10 single point in our DFT code (36 atoms): 14 s on 4 vCPUs (AMD EPYC).", "r²SCAN+rVV10 rough relaxations of the search, up to eight in turn, in our DFT code, 20 runs (37 atoms): 114 to 3,935 s each on 4 vCPUs (AMD EPYC 9755).", "relaxations with a learned potential, and not DFT (37 atoms): 7 s on one shared H100.", "r²SCAN+rVV10 single point in our DFT code, 5 runs (108 to 109 atoms): 45 to 415 s each on 16 vCPUs (AMD EPYC, AMD EPYC 9755).", "r²SCAN+rVV10 relaxation in our DFT code, 12 runs (109 atoms): 309 to 955 s each on 16 vCPUs (AMD EPYC 9755).", "HSE06 single point in our DFT code (108 atoms): 17 s on one H200.", "HSE06 relaxation in our DFT code, 12 runs (109 atoms): 27 to 48 s each on one H100.", "HSE06 search for a lower electronic state in our DFT code, 5 runs (109 atoms): 52 to 81 s each on one H100.", "r²SCAN+rVV10 search for a lower electronic state in our DFT code, 4 runs (109 atoms): 665 to 803 s each on 16 vCPUs (AMD EPYC 9755).", "screened hybrid single point in our DFT code (108 atoms): 819 s on 16 vCPUs (AMD EPYC).", "screened hybrid single point with a search for a lower electronic state in our DFT code, 4 runs (109 atoms): 201 to 227 s each on one H100.", "rev-vdW-DF2 single point in our DFT code (108 atoms): 30 s on 16 vCPUs (AMD EPYC).", "rev-vdW-DF2 relaxation with a search for a lower electronic state in our DFT code, 4 runs (109 atoms): 334 to 484 s each on 16 vCPUs (AMD EPYC 9755).", "r²SCAN+rVV10 spin–orbit single point in our DFT code (108 atoms): 107 s on 32 vCPUs (AMD EPYC).", "r²SCAN+rVV10 spin–orbit single point with a search for a lower electronic state in our DFT code, 3 runs (109 atoms): 49 to 69 s each on one H100."]}